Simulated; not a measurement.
{"material": "amorphous Ca₀.₆Al₀.₄O₁.₂ on monolayer MoTe₂", "family": "amorphous insulators on monolayer channels", "design": {"channel": "MoTe2", "host": "Ca", "guest": "Al", "share": 0.4, "nitrogen": 0}, "what": "band alignment of amorphous Ca₀.₆Al₀.₄O₁.₂ and monolayer MoTe₂, as the mean of 14 stacks", "method": "A stack is periodic, with one perfect trigonal prismatic sheet of 12 formula units between the two faces of a film of the insulator. The film was melted and quenched alone by the learned potential PET-MAD, with every mass set to 25 u, and four hydrogens on each face, which extra anions balance (two H₂O in an oxide). Restraints kept it within 21 Å, the anions apart, and each hydrogen on an anion near its face. That potential, with D3's dispersion, laid the sheet on the film and set the stack's height. Then r²SCAN+rVV10 relaxed its atoms for up to about eight steps at Γ, and r²SCAN at one other k-point lined up the sheet and the film's middle by the potentials at their atoms. The insulator's edges are medians over 6 cells of the glass alone, which PET-MAD quenched and r²SCAN relaxed. They are from PBE0 with 1/ε∞ of exact exchange, in one snapshot of PET-MAD's zero-point and 300 K vibrations. The sheet is cut from the 2H crystal, as r²SCAN+rVV10 relaxes that. Its edges are the free sheet's in HSE06, each moved as spin–orbit coupling moves r²SCAN's. The code is our DFT code, but for the crystal, the spin–orbit shifts and the glass's ε∞, which are VASP's. VASP is version 6.6.1, in our patched build r9 for the channel, and our patched build r10 for the permittivity. Stacks and cells of the glass are tested by their structures, with limits of our own, and those that fail are left out of the means. A stack fails if its film flew apart in the melt, if its film is polarised, if it holds a molecule of N₂, or if it partly crystallised. A cell of the glass fails for either of the last two reasons, and also counts as partly crystallised if neighbouring cations' bond-order vectors q₆ overlap by over 0.5 on average. One with a bond between two anions is also run in r²SCAN on 2×2×2 k-points, and fails unless it has a gap of at least 0.5 eV there. Any that fail several tests are counted under only one. The method's own check against measurements was made without these tests. A film counts as polarised if its ions' formal charges, such as −2 for O, add up to a dipole of over 15 e Å, or if its potential varies by over 1 eV with depth. That potential is r²SCAN's at the atoms, less the bulk glass's, averaged over each of six layers 3 Å deep, and without the part that the two surfaces share in the median of this design's films. PET-MAD gives forces in two ways, as the gradient of its energy and by a quicker direct prediction, which needn't agree with it. The glass alone was quenched with the gradient. The stacks, and the glasses in the method's own check against measurements, were quenched with the direct forces. The optical permittivity is from r²SCAN in VASP.", "check_against_measurements": {"summary": "This method failed its check, against 20 barriers for holes by photoemission on MoS₂ and WS₂ of one or more layers. A change of insulator was 1.31 eV off (root mean square), where 0.5 was allowed and predicting no change gives 1.28. The values were 1.0 eV off, and the worst, one each of TiO₂ and ZnO, 2.5 eV. Three changes of channel on silica were 0.95 eV off, against 0.57. Six conduction edges by internal photoemission were from 0.4 eV too low to 1.4 eV too high. These figures are from before hydrogen was tethered to the anions in the melt. The channel's gap, which the barrier for electrons subtracts, is unchecked, as are the density, the permittivity and the bonds.", "properties": {}}, "caveats": ["A stack has a gap if r²SCAN gives it over 0.3 eV at its one k-point. The others are averaged in, and the mean is unsound if they are the majority.", "By our own rule, a cell is partly crystallised if its cations' strongest Bragg peak is over half a perfect crystal's. Glassy ones have 0.15 to 0.4 of it, and some lie between.", "The hybrid's gaps of these glasses can miss those of real films by about 2 eV either way. Silica's is 9.9 eV against a measured 8.9 (Afanas'ev and Stesmans, 2000).", "The quick quench leaves defects in some films, such as molecules of water, or silicon with under four anions."], "caution": "Some of these results are doubtful; see the notes after them.", "percent_of_stacks_with_a_gap": 100.0, "channel_gap_ev": 1.373, "values": {"electron_barrier_ev": 2.756, "hole_barrier_ev": 1.98, "insulator_gap_ev": 6.109, "density_g_cm3": 2.851, "optical_permittivity": 2.908}, "standard_errors_of_sampling": {"electron_barrier_ev": 0.076, "hole_barrier_ev": 0.092, "insulator_gap_ev": 0.074, "density_g_cm3": 0.015, "optical_permittivity": 0.015}, "standard_deviation_between_stacks_ev": 0.264, "with_the_glass_edges_from": {"r2scan": {"electron_barrier_ev": 2.023, "hole_barrier_ev": 0.392}, "hse06": {"electron_barrier_ev": 2.268, "hole_barrier_ev": 1.143}, "dielectric_dependent_pbe0_at_rest": {"electron_barrier_ev": 2.86, "hole_barrier_ev": 2.144}}, "tests_of_the_structures": {"stacks": {"calculated": 15, "passed": 14, "polarised": 1}, "cells_of_the_glass": {"calculated": 6, "passed": 6}}, "estimate_for_four_sheets": {"how": "No such stack was calculated. Four free sheets' edges are placed by the potentials at their outermost sheet's atoms, in the monolayer's line-up. They are from a 6×6 k-mesh, which can widen the gap by about 0.1 eV.", "electron_barrier_ev": 2.776, "hole_barrier_ev": 1.973, "channel_gap_ev": 1.36}, "definitions": "The barrier for holes is the channel's valence edge less the insulator's, and that for electrons is the insulator's conduction edge less the channel's. By our own rule, the glass's valence edge passes over one filled level for every 20 anions, which in oxides usually puts it 0.2 to 0.7 eV under the highest, and with nitrogen can put it further. Its conduction edge passes over up to as many empty levels that are spread over fewer than ten atoms.", "notes_on_the_results": {"caveats": ["The barriers rest on the dipoles of the film's faces, which the potential and the assumed amount of hydrogen set, and the standard errors leave that out. The potential feels no long-range field, and nothing keeps a film unpolarised. So a stack's barriers are for the film's middle, between faces whose own can differ by up to 1 eV in the stacks that count. An insulator that is grown on a sheet may meet it quite differently, and its screening of the sheet's gap isn't included."]}, "run_times": ["r²SCAN and HSE06 on the channel in our DFT code, 2 runs (3 to 12 atoms): 17 to 235 s each on 16 vCPUs (AMD EPYC, Intel Xeon).", "melt and quench of the film with PET-MAD, 16 runs (177 atoms): 2,945 to 3,987 s each on 4 vCPUs (AMD EPYC).", "relaxation of the sheet on the film with PET-MAD and D3, 16 runs (213 atoms): 524 to 851 s each on 4 vCPUs (AMD EPYC, Intel Xeon).", "r²SCAN+rVV10 relaxation of the stack in our DFT code, 15 runs (213 atoms): 108 to 261 s each on 16 vCPUs (AMD EPYC, Intel Xeon).", "melt, quench and vibrations of the glass with PET-MAD, on its energy's gradient, 6 runs (121 atoms): 2,101 to 5,324 s each on 4 vCPUs (AMD EPYC, Intel Xeon).", "r²SCAN relaxation of the glass in our DFT code, 6 runs (121 atoms): 118 to 195 s each on 16 vCPUs (AMD EPYC, Intel Xeon).", "levels of the glass in our DFT code, once with HSE06 and twice with dielectric-dependent PBE0, 6 runs (121 atoms): 244 to 466 s each on 16 vCPUs (AMD EPYC, Intel Xeon).", "r²SCAN+rVV10 relaxation of the stack in our DFT code, with no result as it stopped with an error, 2 runs: 230 to 314 s each on 16 vCPUs (AMD EPYC)."]}